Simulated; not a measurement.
{"formula": "Ta3V8Au", "space_group": "P3m1", "property": "orbital make-up of the electronic states", "method": {"name": "r²SCAN, with Löwdin's projections of the states", "program": "our DFT code", "known_error": "In our tests on 61 crystals, our DFT code and VASP agreed within 0.05 eV on a centre and 1 point on a share nine times in ten, but another choice of orbitals often changes a share by 10 to 60% of itself, and typically moves a centre by 0.1 eV, or by 0.3 for an early metal's d and 0.7 for a metal's p."}, "notes": ["Our DFT code projects the states on free atoms' orbitals, made orthogonal by Löwdin's method, and our own script averages over energy, so counts and shares are approximate.", "A shell's centre is the mean energy of the middle 80% of its filled states, over all its element's atoms, and its marks are the means around their 10% and 90% points. Its count includes its share of the bonds, so a formally empty shell has one too.", "Energies are from the Fermi level, and states are counted down to −12 eV, or −17 for Ta 5d and V 3d. A shell may have gaps between its marks, so its centre is a mean and needn't be a level. Weight in a distant band can pull a mark far out, and the centre too.", "Densities of states are of both spins, and are converged to about 5%, except beside narrow peaks and in dips. Those at the Fermi level are averaged over about 0.1 eV, so beside a steep edge they take in its tail.", "The rest of the states lies in shells that aren't named, such as most elements' outer s, or in no orbital, as between the atoms. Most metals' empty p shells aren't projected on, so their neighbours' counts and shares take in part of that weight.", "These states are calculated without spin–orbit coupling, which would split Au 5d and Ta 5d.", "The remaining notes are on the crystal's structure and ground state.", "r²SCAN can give a metal moments that are too large, or that the real one lacks, and can choose the wrong order."], "caution": "The crystal's structure or ground state is in some doubt; see the notes after the results.", "values": {"filled_shells": {"Ta 5d": {"electrons_per_atom": 4.0, "centre_eV": -1.83, "lower_mark_eV": -3.9, "upper_mark_eV": -0.6}, "V 3d": {"electrons_per_atom": 4.0, "centre_eV": -1.55, "lower_mark_eV": -3.4, "upper_mark_eV": -0.4}, "Au 5d": {"electrons_per_atom": 9.4, "centre_eV": -5.47, "lower_mark_eV": -5.8, "upper_mark_eV": -3.8}}, "states_at_the_fermi_level_per_eV_per_atom": 0.9, "mean_states_per_eV_per_atom_in_ranges_from_the_fermi_level": {"−1.5 to 0 eV": 1.4, "−0.3 to 0 eV": 0.92, "0 to 0.3 eV": 0.88, "0 to 1.5 eV": 0.92}, "shares_at_the_fermi_level_percent": {"V 3d": 67, "Ta 5d": 18, "Au 5d": 3, "the rest": 12}, "states_at_the_fermi_level_per_eV_per_atom_of_its_element": {"Ta 5d": 0.66, "V 3d": 0.91, "Au 5d": 0.27}}, "structure": {"cell": {"a": 5.025, "c": 8.132}, "sites": [["Ta", "1a", 0, 0, 0], ["Ta", "1a", 0, 0, 0.3728], ["Ta", "1b", "1/3", "2/3", 0.495], ["V", "1c", "2/3", "1/3", 0.4385], ["V", "1c", "2/3", "1/3", 0.9372], ["V", "3d", 0.4999, 0.5001, 0.1838], ["V", "3d", 0.8373, 0.1627, 0.6842], ["Au", "1b", "1/3", "2/3", 0.874]], "relaxed_in": "r²SCAN", "starting_structure": "a calculated one from the Alexandria database"}, "ground_state": {"method": "r²SCAN", "program": "our DFT code", "energy_above_hull_meV_per_atom": 82, "magnetic_order": "antiferromagnetic", "kind_of_order_is_decided_in_this_method": false}, "notes_on_the_results": {"notes": ["Within 1.5 eV of the Fermi level the density of states, per eV and atom and averaged over about 0.1 eV, is highest (2.01) at −1.15 eV. It stays above half of that from −2.08 to −0.58 eV, which reaches beyond those 1.5 eV. Within 1.5 eV of the Fermi level it is lowest (0.75) at +1.00 eV.", "The remaining notes are on the crystal's structure and ground state.", "The magnetic order is undecided, since the lowest states are too close to rank with confidence."]}, "run_times": {"this_property": ["Our DFT code, r²SCAN single point with density of states (24 atoms, 192 k-points, 900-point k-mesh for the density of states, spin-polarised): 3.2 min on 16 vCPUs (AMD EPYC)."]}}